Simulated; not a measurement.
{"formula": "BaB2S4", "space_group": "Cc", "property": "relaxed structure and formation energy", "method": {"name": "r²SCAN", "program": "dft", "known_error": "On compounds other than oxides and halides in our tests, it missed measured formation enthalpies by 0.06 eV per atom and volumes by 1.6% on average. Its competing phases and elements may have used one too. Put on one zero, their energies agreed within 0.13 meV per atom in nine of ten, but about one magnetic run in fifty ended in another state."}, "notes": ["A learned potential took the relaxation's first steps, and DFT finished it. No distortion of lower symmetry was looked for, except any that an order of spins or orbitals brings, so the crystal may be unstable against one.", "The hull is built from a list of measured and predicted phases of these elements, in the same method. Most of those were relaxed by a learned potential and then loosely by DFT, which in a few left the potential's cell as it was.", "A label such as B1 counts that element's sites, in the structure's order.", "The formation energy is relative to bcc Ba, α-rhombohedral B and orthorhombic S₈.", "The gap in r²SCAN is typically 20 to 30% too narrow, by our tests."], "values": {"formation_energy_eV_per_atom": -1.154, "energy_above_hull_meV_per_atom": 0, "cohesive_energy_eV_per_atom": 4.9, "band_gap_eV": 3.03, "gap_is_direct": false, "least_direct_gap_eV": 3.13, "density_g_per_cm3": 3.15, "volume_Å3_per_atom": 21.65, "magnetic_order": "none", "dimensions_of_bonding": 3, "is_polar": true, "nearest_neighbours_Å": {"B–S": 1.79, "Ba–S": 3.22}, "neighbours": {"Ba": "10 S (8 at 3.22 to 3.38 and 2 at 3.93 to 4.09 Å) [2 more S at 4.60 to 4.64 Å]", "B1": "4 S at 1.91 to 1.95 Å", "B2": "3 S (1 at 1.79, 1 at 1.81 and 1 at 1.82 Å)", "S1": "1 B at 1.79 Å and 3 Ba (1 at 3.22, 1 at 3.32 and 1 at 3.36 Å)", "S2": "2 B at 1.91 and 1.93 Å (107° apart) and 2 Ba at 3.28 and 3.33 Å", "S3": "2 B at 1.81 and 1.95 Å (116° apart) and 2 Ba at 3.27 and 3.93 Å", "S4": "2 B at 1.82 and 1.94 Å (105° apart) and 3 Ba (1 at 3.31, 1 at 3.38 and 1 at 4.09 Å)"}, "shortest_distances_of_other_pairs_Å": {"Ba–B": 3.46}, "lowest_mixture_of_other_formulas": [{"formula": "BaB4S7", "space_group": "Pmn2_1", "share_of_atoms": 0.686, "formation_energy_eV_per_atom": -0.867, "structure_is_from": "Alexandria"}, {"formula": "Ba3B2S6", "space_group": "C2/c", "share_of_atoms": 0.314, "formation_energy_eV_per_atom": -1.667, "structure_is_by_analogy": true}], "energy_above_that_mixture_meV_per_atom": -36}, "measured": ["Measured at an unlisted temperature: a = 6.646 Å, b = 15.700 Å, c = 6.031 Å and β = 110.96° (Hammerschmidt et al., Zeitschrift für anorganische und allgemeine Chemie, 2002; COD 1510637). The relaxed volume is 3.1% larger. In the measured cell, the relaxed fractional coordinates put every atom within 0.06 Å of its measured place.", "Measured: volume 20.99 Å³/atom (diffraction)."], "structure": {"cell": {"a": 6.744, "b": 15.818, "c": 6.059, "beta": 110.32}, "sites": [["Ba", "4a", 0, 0.1539, 0], ["B", "4a", 0.0714, 0.481, 0.9009], ["B", "4a", 0.312, 0.1331, 0.5866], ["S", "4a", 0.1202, 0.2154, 0.5373], ["S", "4a", 0.2484, 0.4875, 0.7144], ["S", "4a", 0.3165, 0.0497, 0.7935], ["S", "4a", 0.4771, 0.1351, 0.4037]], "relaxed_in": "r²SCAN", "before_relaxation": {"source": "a measured one from the Crystallography Open Database", "space_group": "Cc", "cell": {"a": 6.646, "b": 15.7, "c": 6.031, "beta": 110.96}, "sites": [["Ba", "4a", 0, 0.1537, 0], ["B", "4a", 0.0771, 0.4799, 0.9075], ["B", "4a", 0.3137, 0.1337, 0.5934], ["S", "4a", 0.1177, 0.2159, 0.54], ["S", "4a", 0.2559, 0.4858, 0.7234], ["S", "4a", 0.3154, 0.048, 0.7961], ["S", "4a", 0.4858, 0.1367, 0.4168]]}}, "notes_on_the_results": {"notes": ["Through its 10 S, Ba shares faces with 2 Ba, edges with 2 Ba and 6 B, and corners with 6 Ba and 5 B. Through its 4 S, B1 shares edges with 3 Ba, and corners with 3 Ba and 4 B (B–S–B 105 to 116°). Through its 3 S, B2 shares edges with 3 Ba, and corners with 2 Ba and 2 B (B–S–B 105 to 116°).", "Another structure of this formula, one built by analogy with a form of SrB₂S₄, in space group P2_1/c, lies 12 meV per atom above the crystal.", "The relaxed crystal is itself among the listed phases, one from the Materials Project, and the Materials Project or the COD lists a sample in its space group.", "No moments survive from a start with parallel spins.", "The band gap is indirect, from the zone-boundary point k = (0, 1, 0) to a point near k = (0.44, 0, −0.46). The least direct gap lies at a point near k = (0.43, 0, −0.51). Here k is in the reciprocal axes of the conventional cell."]}, "run_times": {"relaxation_and_ground_state": ["r²SCAN single point, 2 runs (14 atoms): 13 s (36 k-points, spin-polarised) and 25 s (120 k-points) on 4 vCPUs (AMD EPYC).", "r²SCAN relaxation (14 atoms, 36 k-points, 5 steps): 8 s on 16 vCPUs (AMD EPYC).", "r²SCAN single point with band energies (14 atoms, 36 k-points, bands at 79 k-points): 13 s on 16 vCPUs (AMD EPYC).", "r²SCAN single point with band energies, 2 runs (14 atoms, 36 k-points): 13 s (bands at 15 k-points) and 14 s (bands at 39 k-points) on 4 vCPUs (AMD EPYC).", "Together these used 9.9 vCPU-minutes."]}}